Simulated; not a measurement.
{"formula": "Y2CdGe2", "space_group": "P4/mbm", "property": "vacancy", "of": {"defect": "Ge vacancy", "charge": 0}, "method": {"name": "r²SCAN supercell, relaxed in a fixed cell", "program": "dft", "known_error": "In 25 pure metals the vacancy's energy was 0.3 eV from the measured one on average and up to 1.1 eV off; no alloy or metallic compound was checked, and of magnetic compounds only two oxides, whose O vacancies were 0.3 and 0.9 eV too high."}, "notes": ["It is in a supercell of 60 atoms that repeats every 10.3 Å.", "Its cell was run without spin, so no moment was looked for.", "In the compound the chemical potential of Ge is at most its element's, and wherever it is lower, the vacancy costs less by as much."], "values": {"formation_energy_with_its_atom_put_in_its_element_eV": 1.93, "the_same_with_no_atom_moved_eV": 2.05, "element_as": "Ge (space group Fd-3m)", "change_of_net_moment_muB": null}, "structure": {"cell": {"a": 7.296, "c": 4.198}, "sites": [["Y", "4g", 0.1789, 0.6789, 0], ["Cd", "2b", 0, 0, 0.5], ["Ge", "4h", 0.379, 0.879, 0.5]], "relaxed_in": "r²SCAN", "starting_structure": "a calculated one from the Materials Project"}, "ground_state": {"method": "r²SCAN", "program": "dft", "energy_above_hull_meV_per_atom": 0, "magnetic_order": "none"}, "notes_on_the_results": {"notes": ["Relaxing moves the nearest atoms: 1 Ge by 0.17 Å inwards; 2 Cd by 0.04 Å inwards; 2 Y by 0.02 Å outwards.", "A learned potential (PET-OMat) gave DFT its first guess, and found no other low minimum by pushing the atoms around this vacancy."]}, "run_times": {"this_property": ["The learned potential PET-OMat, relaxations of a supercell with a vacancy (59 atoms, 1 defect position): 17 s on 16 vCPUs (Intel Xeon).", "r²SCAN relaxation in a fixed cell (59 atoms, 3×3×3 k-mesh, 4 steps): 6 s on one H100 GPU.", "r²SCAN relaxation in a fixed cell (60 atoms, 3×3×3 k-mesh, 4 steps): 37 s on 16 vCPUs (AMD EPYC).", "r²SCAN single point, 4 runs: from 9 s (10 atoms, 162 k-points) to 8.9 min (59 atoms, 108 k-points) on 4 vCPUs, summing to 12 min.", "Together these used 63 vCPU-minutes and 6 s of an H100.", "Its runs, timed or not, include those on the perfect crystal, but not any shared ones behind its element's energy."]}}